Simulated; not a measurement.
{"formula": "C20H14O2S2", "space_group": "C2/c", "property": "orbital make-up of the electronic states", "method": {"name": "r²SCAN+rVV10, with Löwdin's projections of the states", "program": "our DFT code", "known_error": "In our tests on 61 crystals, our DFT code and VASP agreed within 0.05 eV on a centre and 1 point on a share nine times in ten, but another choice of orbitals often changes a share by 10 to 60% of itself, and typically moves a centre by 0.1 eV, or by 0.3 for an early metal's d and 0.7 for a metal's p."}, "notes": ["Our DFT code projects the states on free atoms' orbitals, made orthogonal by Löwdin's method, and our own script averages over energy, so counts and shares are approximate.", "A shell's centre is the mean energy of the middle 80% of its filled states, over all its element's atoms, and its marks are the means around their 10% and 90% points. Its count includes its share of the bonds, so a formally empty shell has one too.", "What a shell has below the lowest energy that is counted, as in the 2s bands of N, O and F, is left out, so its count can be short.", "Energies are from the valence-band top, and states are counted down to −12 eV. A shell may have gaps between its marks, so its centre is a mean and needn't be a level. Weight in a distant band can pull a mark far out, and the centre too.", "The shares of the highest filled and the lowest empty state are means over any states that are degenerate with them. Those within 0.3 eV can differ, since a flatter band nearby can outweigh that state.", "The rest of the states lies in shells that aren't named, such as most elements' outer s, or in no orbital, as between the atoms.", "The remaining notes are on the crystal's structure and ground state.", "In a crystal of molecules, the gap in r²SCAN+rVV10 was typically 35 to 45% narrower than by G₀W₀ in our tests."], "structure": {"cell": {"a": 16.49, "b": 12.937, "c": 7.539, "beta": 104.78}, "sites": [["C", "4e", 0, 0.0845, 0.25], ["C", "4e", 0, 0.1935, 0.25], ["C", "8f", 0.0386, 0.1085, 0.8083], ["C", "8f", 0.0446, 0.4348, 0.2499], ["C", "8f", 0.0757, 0.2444, 0.3505], ["C", "8f", 0.0798, 0.4726, 0.7067], ["C", "8f", 0.0917, 0.2002, 0.8816], ["C", "8f", 0.0987, 0.3494, 0.3006], ["C", "8f", 0.1642, 0.4631, 0.7153], ["C", "8f", 0.1843, 0.3603, 0.3096], ["C", "8f", 0.2171, 0.4525, 0.2674], ["H", "8f", 0.0388, 0.4072, 0.6612], ["H", "8f", 0.0536, 0.265, 0.9058], ["H", "8f", 0.127, 0.2247, 0.7841], ["H", "8f", 0.1368, 0.1825, 1.0117], ["H", "8f", 0.1884, 0.3904, 0.6784], ["H", "8f", 0.2251, 0.2947, 0.3535], ["H", "8f", 0.2165, 0.0417, 0.7249], ["O", "8f", 0.1297, 0.1938, 0.4625], ["S", "8f", 0.0811, 0.012, 0.3787]], "relaxed_in": "r²SCAN+rVV10", "starting_structure": "a measured one from the Crystallography Open Database"}, "values": {"filled_shells": {"C 2p": {"electrons_per_atom": 2.8, "centre_eV": -4.98, "lower_mark_eV": -9.5, "upper_mark_eV": -1.2}, "H 1s": {"electrons_per_atom": 0.7, "centre_eV": -5.52, "lower_mark_eV": -9.3, "upper_mark_eV": -3.2}, "O 2p": {"electrons_per_atom": 4.6, "centre_eV": -3.44, "lower_mark_eV": -6.8, "upper_mark_eV": -0.6}, "S 3p": {"electrons_per_atom": 3.6, "centre_eV": -3.91, "lower_mark_eV": -8.0, "upper_mark_eV": -1.3}}, "shares_within_0.3_eV_of_the_valence_band_top_percent": {"C 2p": 62, "S 3p": 20, "O 2p": 13, "H 1s": 3, "the rest": 2}, "shares_within_0.3_eV_of_the_conduction_band_bottom_percent": {"C 2p": 60, "S 3p": 24, "O 2p": 10, "H 1s": 1, "the rest": 5}, "shares_of_the_highest_filled_state_percent": {"C 2p": 64, "S 3p": 21, "O 2p": 12, "H 1s": 2, "the rest": 1}, "shares_of_the_lowest_empty_state_percent": {"C 2p": 58, "S 3p": 27, "O 2p": 9, "H 1s": 1, "the rest": 5}}, "ground_state": {"method": "r²SCAN+rVV10", "program": "our DFT code", "energy_above_hull_meV_per_atom": 196, "magnetic_order": "none"}, "run_times": {"this_property": ["Our DFT code, r²SCAN+rVV10 single point with density of states (76 atoms, 36 k-points, 288-point k-mesh for the density of states): 3.6 min on 16 vCPUs (Intel Xeon)."]}}